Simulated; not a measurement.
{"formula": "NaLi2Np3S6", "space_group": "C2/m", "property": "relaxed structure and formation energy", "method": {"name": "r²SCAN", "program": "dft", "known_error": "On compounds of Pa to Cm in our tests, with or without rVV10, it missed over 50 measured formation enthalpies by 0.07 to 0.08 eV per atom and 147 volumes by 2.2% on average."}, "notes": ["A learned potential took the relaxation's first steps, and DFT finished it. No distortion of lower symmetry was looked for, except any that an order of spins or orbitals brings, so the crystal may be unstable against one.", "The values with spin–orbit coupling rest on a further run, with no atom moved and the spins started along c. All the others leave it out. With Pa to Cm we haven't tested the coupling's effect on the formation energy against measurement, and it can differ much between functionals and between programs.", "The hull is built from a list of measured and predicted phases of these elements, in the same method. Most of those were relaxed by a learned potential and then loosely by DFT, which in a few left the potential's cell as it was.", "In our tests the cohesive energies of Th to Cm missed by up to 1 eV per atom.", "A label such as Np1 counts that element's sites, in the structure's order.", "The formation energy is relative to bcc Na, bcc Li, α-Np and orthorhombic S₈.", "Our list of phases has no other structure of this formula, so none was compared.", "A partly filled 5f shell has several states in r²SCAN, and a calculation can end in one that is up to 0.1 eV per atom above the lowest, with another gap and another ranking of the magnetic orders.", "The moments on neptunium are the spins alone, without the orbital moment, which opposes the spin and is usually as large or larger. The real moments on neptunium, and their order, may be quite different, or they may vanish.", "Neptunium has no stable isotope, so this crystal is radioactive.", "Its two gaps alone don't show whether spin–orbit coupling has inverted the bands.", "With spin–orbit coupling a gap in r²SCAN is usually too narrow, unless the bands are inverted, so it needn't be nearer the real one than the gap without.", "r²SCAN can choose the wrong magnetic order, or give one to a crystal that really has none."], "caution": "Some of these results are doubtful; see the notes after them.", "structure": {"cell": {"a": 17.253, "b": 4.057, "c": 7.872, "beta": 100.61}, "sites": [["Na", "2a", 0, 0, 0], ["Li", "4i", 0.3319, 0, 0.6623], ["Np", "2c", 0, 0, 0.5], ["Np", "4i", 0.3329, 0, 0.1681], ["S", "4i", 0.1666, 0, 0.5826], ["S", "4i", 0.169, 0, 0.0824], ["S", "4i", 0.4993, 0, 0.2564]], "relaxed_in": "r²SCAN", "before_relaxation": {"source": "a calculated one from the Alexandria database", "left_out_as_compressed": true, "compared_with": "the relaxed cell, which is over 3% larger"}}, "values": {"formation_energy_eV_per_atom": -1.904, "energy_above_hull_meV_per_atom": 25, "cohesive_energy_eV_per_atom": 4.82, "band_gap_eV": 0.23, "gap_is_direct": false, "least_direct_gap_eV": 0.36, "density_g_per_cm3": 5.77, "volume_Å3_per_atom": 22.57, "magnetic_order": "ferromagnetic", "kind_of_order_is_decided_in_this_method": false, "net_moment_μB_per_formula_unit": 12.0, "formation_energy_with_spin_orbit_eV_per_atom": -1.857, "band_gap_with_spin_orbit_eV": 0.05, "dimensions_of_bonding": 3, "is_polar": false, "nearest_neighbours_Å": {"Np–S": 2.78, "Li–S": 2.8, "Na–S": 2.86}, "neighbours": {"Na": "6 S (4 at 2.86 and 2 at 2.87 Å) [NaS₆ octahedron]", "Li": "6 S (2 at 2.80, 1 at 2.81 and 3 at 2.86 Å) [LiS₆ octahedron]", "Np1 and Np2": "6 S at 2.78 to 2.83 Å [NpS₆ octahedron, angles 87 to 93°]", "S1": "3 Li (2 at 2.80 and 1 at 2.81 Å) and 3 Np (2 at 2.82 and 1 at 2.83 Å)", "S2": "3 Np (1 at 2.78 and 2 at 2.83 Å), 2 Li at 2.86 Å and 1 Na at 2.87 Å", "S3": "3 Np (2 at 2.79 and 1 at 2.83 Å), 2 Na at 2.86 Å and 1 Li at 2.86 Å"}, "shortest_distances_of_other_pairs_Å": {"Li–Np": 3.89, "Na–Np": 3.94, "Li–Li": 4.0}, "lowest_mixture_of_other_formulas": [{"formula": "Np2S3", "space_group": "Pnma", "share_of_atoms": 0.417, "formation_energy_eV_per_atom": -2.181, "structure_is_from": "the Materials Project"}, {"formula": "NaNpS2", "space_group": "R-3m", "share_of_atoms": 0.333, "formation_energy_eV_per_atom": -1.927, "structure_is_from": "OQMD"}, {"formula": "Li2S", "space_group": "Fm-3m", "share_of_atoms": 0.25, "formation_energy_eV_per_atom": -1.511, "structure_is_from": "the Materials Project"}], "energy_above_that_mixture_meV_per_atom": 25}, "notes_on_the_results": {"notes": ["Through its 6 S, Na shares edges with 2 Na, 4 Li and 6 Np, and corners with 6 Np. Through its 6 S, Li shares edges with 2 Na, 4 Li and 6 Np, and corners with 6 Np. Through its 6 S, Np1 shares edges with 2 Na, 4 Li and 6 Np, and corners with 4 Na and 2 Li. Through its 6 S, Np2 shares edges with 2 Na, 4 Li and 6 Np, and corners with 1 Na and 5 Li.", "The magnetic order is undecided, since an order that lay near or below parallel spins in rougher runs has no final run on this structure.", "Relaxing the crystal in its magnetic order failed or led to another order, so its structure is not its own minimum.", "A distortion to a lower symmetry shifts atoms by up to 0.02 Å, which is averaged out in the structure that is given.", "The band gap is indirect, from Γ to the zone-boundary point k = (1, 0, 0). Both edges of the gap belong to the majority spin. The least direct gap within one spin lies at the zone-boundary point k = (1, 0, 0). r²SCAN puts the filled 5f levels of neptunium too high and the empty ones too low, so the real gap may be much wider than r²SCAN's. Here k is in the reciprocal axes of the conventional cell."]}, "run_times": {"relaxation_and_ground_state": ["The learned potential PET-OMat, first guess at the structure, which DFT may not use (12 atoms): 10 s on 4 vCPUs (AMD EPYC).", "r²SCAN single point (12 atoms, 36 k-points, spin-polarised): 5.2 min on 4 vCPUs (Intel Xeon).", "r²SCAN single point, 23 runs (spin-polarised): from 41 s (12 atoms, 240 k-points, light settings) to 10 min (24 atoms, 96 k-points, light settings) on 16 vCPUs, summing to 75 min.", "r²SCAN single point, 2 runs (24 atoms, 192 k-points, spin-polarised): 14 to 38 min each on 32 vCPUs (Intel Xeon).", "r²SCAN relaxation, with its SCF unconverged, 6 runs (spin-polarised): from 93 s (12 atoms, 160 k-points) to 20 min (24 atoms, 192 k-points) on 16 vCPUs, summing to 38 min.", "r²SCAN relaxation, 5 runs (spin-polarised): from 8.8 min (12 atoms, 384 k-points, 7 steps) to 61 min (24 atoms, 48 k-points, 10 steps) on 16 vCPUs (Intel Xeon), summing to 2.4 h.", "r²SCAN relaxation, 2 runs (24 atoms, 192 k-points, spin-polarised): 53 min (8 steps) and 2.2 h (4 steps) on 32 vCPUs (Intel Xeon).", "r²SCAN single point, with its SCF unconverged, 2 runs (24 atoms, 192 k-points, spin-polarised): 8.4 min each on 16 vCPUs (Intel Xeon).", "r²SCAN single point with band energies, 2 runs (12 atoms, 162 k-points, spin-polarised): 4.5 min (bands at 55 k-points) and 4.6 min (bands at 158 k-points) on 16 vCPUs (Intel Xeon).", "r²SCAN single point with band energies (12 atoms, 48 k-points, bands at 13 k-points, spin-polarised): 7.2 min on 4 vCPUs (Intel Xeon).", "r²SCAN+SOC single point with band energies, 2 runs (12 atoms, 48 k-points): 15 min (bands at 13 k-points) and 19 min (with a search for the band edges over many further k-points) on 16 vCPUs (Intel Xeon).", "Together these used 211 vCPU-hours."]}}